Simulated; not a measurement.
{"property": "XPS core-level shifts at a defect", "host": "α-Al₂O₃", "formula": "Al2O3", "space_group": "R-3c", "defect": "Be on a site of Al", "symbol": "Be_Al(-1)", "charge": -1, "series": ["Core-level shifts of the host's atoms around a guest on a site of Al in α-Al₂O₃"], "method": "Every value is calculated by DFT, and not measured, in the plane-wave PAW program VASP 6.6.1. The cell has 190 sites, on a lattice from r²SCAN in our DFT code, with one mean-value k-point, a cutoff of 410 eV and the PAW files Al_GW, Be_GW and O. The start is the lowest state of this charge in an earlier search of many sites, shapes and spins, in r²SCAN and HSE06. Its relaxation is in the meta-GGA r²SCAN, as a closed shell. That state's bonds, charges and core levels are used to choose at most three atoms, within 5.5 Å of the defect. On that structure, r²SCAN, the screened hybrid HSE06 and the GGA PBEsol give each one's binding energy as the difference of two total energies (ΔSCF), without and with a whole core hole. Its electron leaves the cell, the valence electrons relax, and the atoms and the other core electrons are held. The hole has no spin, and there is no spin–orbit coupling. Such an energy holds a constant of the PAW file, so only its shift is given, from a reference in the same supercell. Our own code aligns each cell with the perfect one by its far atoms' core levels, and takes out the potential of a charged defect's images, as Kumagai and Oba's point charges (Phys. Rev. B 89, 195205) in the crystal's calculated static permittivity. Bader charges are from critic2, with the smooth valence density summed in the whole density's basins, so they can differ from all-electron ones. The warm-ups start from neutral atoms' density, which in a charged cell draws a harmless warning from VASP's mixer (BRMIX).", "definitions": "A positive shift is to a higher binding energy. It's that between two peaks of one sample, with one Fermi level, in the limit of few defects. A defect that moves the Fermi level also moves all the peaks together, which isn't counted. A charged defect's own potential is counted, with no screening by free carriers or by a nearby defect of the other sign. The initial-state part is from the Kohn–Sham core level in the ground state, and the screening part is the rest, which is negative where the electrons screen the hole better than at the reference. The final state is the one that an SCF with a closed shell reached, and there are no satellites, widths or intensities. Few atoms lie beside a dilute defect, so a shift doesn't show that its peak could be seen. A small v is a vacancy.", "lab_check": "This method missed its lab check, whose mark was a mean miss of 25%. On 36 shifts of a host's atom with one or two known bonds changed, r²SCAN's mean miss was 0.63 eV, or 56% of the measured shifts' mean size (59% in HSE06 and 52% in PBEsol). Of the 34 that were measured at 0.3 eV or more, it gave 33 the right sign and 1 almost no shift, but it gave the smaller shift of Si–H in silicon the wrong sign. All are lines of O, C, Si, Ge or As, so no metal's line was checked, and none was measured at a lone defect in a bulk crystal. They are of the same bond at a surface, at an interface or in a film, where its strain, screening and charge differ. Our shift was too large in 13 of the 14 where our defect was charged (mostly O–H), and too small in 15 of the 22 where it was neutral. On 6 shifts between two forms of a guest, mostly in heavily doped or implanted samples, r²SCAN's mean miss was 2.55 eV (89%), with every sign right. Most of that miss is from two shifts in SiO₂ between forms of opposite charge, which it made about 2.5 times too large.", "known_error": "In our tests in r²SCAN, a cell about twice as large moved 35 shifts at 16 charged defects by a mean 0.02 eV (1.5% of their mean size) and at most 0.08, and 12 shifts at 6 neutral ones by a mean 0.04 eV (6%) and at most 0.15, at a deep defect in silicon. A cutoff of 600 eV with harder PAW files for the light elements moved 20 shifts by a mean 0.01 eV (0.7%). Like atoms' core levels in the perfect cells differ by up to 0.04 eV, and mostly by under 0.01, so a shift of under 0.1 eV means little. Searching 61 defects again, with three times the random moves, found a lower state at 7 of their 183 stable charges (4%).", "notes": ["Be's own line isn't given, as this defect is the reference for Be's other forms in this crystal.", "In our tests on a few gas molecules, the frozen core of this PAW file for Al put two Al 2p shifts a mean 0.15 eV (12%) off all-electron ΔSCF's in PySCF."], "lines": [{"line": "O 1s", "atom": "O3", "which": "the O whose bonds the defect changes most, or one of several such, which is on or near a site of its own, 1.6 Å from the nearest part of the defect", "neighbours_in_r²SCAN": "1 Be at 1.63 Å and 3 Al at 1.85 to 1.97 Å", "Bader_charge_in_r²SCAN_e": -1.69, "against": "the line of O in the perfect crystal", "shift_eV": {"r²SCAN": -0.34, "HSE06": -0.33, "PBEsol": -0.33}, "agreement_between_methods": "The three methods agree on the sign. They span 0.01 eV, or 3% of their mean size.", "parts_in_r²SCAN_eV": {"initial_state": -0.36, "screening": 0.02}, "alignment_and_images_included_in_r²SCAN_eV": -0.38, "reference_sites_in_r²SCAN": [{"neighbours": "4 Al at 1.86 to 1.97 Å", "Bader_charge_e": -1.67}]}, {"line": "O 1s", "atom": "O7", "which": "of the O at and around the defect, the one with the largest initial-state shift, which is on or near a site of its own, 2.5 Å from the nearest part of the defect", "neighbours_in_r²SCAN": "3 Al at 1.78 to 1.87 Å", "Bader_charge_in_r²SCAN_e": -1.65, "against": "the line of O in the perfect crystal", "shift_eV": {"r²SCAN": -1.28, "HSE06": -1.29, "PBEsol": -1.24}, "agreement_between_methods": "The three methods agree on the sign. They span 0.05 eV, or 4% of their mean size.", "parts_in_r²SCAN_eV": {"initial_state": -1.36, "screening": 0.08}, "alignment_and_images_included_in_r²SCAN_eV": -0.38, "reference_sites_in_r²SCAN": [{"neighbours": "4 Al at 1.86 to 1.97 Å", "Bader_charge_e": -1.67}]}, {"line": "Al 2p", "atom": "Al17", "which": "of the Al at and around the defect, the one with the largest initial-state shift, which is on or near a site of its own, 3.1 Å from the nearest part of the defect", "neighbours_in_r²SCAN": "6 O at 1.87 to 1.95 Å", "Bader_charge_in_r²SCAN_e": 2.52, "against": "the line of Al in the perfect crystal", "shift_eV": {"r²SCAN": -0.96, "HSE06": -0.97, "PBEsol": -0.92}, "agreement_between_methods": "The three methods agree on the sign. They span 0.05 eV, or 5% of their mean size.", "parts_in_r²SCAN_eV": {"initial_state": -0.99, "screening": 0.03}, "alignment_and_images_included_in_r²SCAN_eV": -0.37, "reference_sites_in_r²SCAN": [{"neighbours": "6 O at 1.86 to 1.97 Å", "Bader_charge_e": 2.51}]}], "structure_in_r²SCAN": {"shape": "One Be lies 0.57 Å from a 6-fold site of Al, with 3 O at 1.63 Å.", "largest_force_eV_per_Å": 0.03, "nearest_and_most_shifted_atoms": {"columns": "atom, x, y and z (Å from the defect's middle), Bader charge (e), and initial-state shift (eV; Al 2p and O 1s) from its own site in the perfect crystal, or for one of the defect's own atoms from its reference", "rows": ["Be1 0.000 0.000 0.000 +1.73 –", "O2 -0.893 -1.325 0.307 -1.69 -0.35", "O3 -0.702 1.437 0.307 -1.69 -0.36", "O4 1.595 -0.111 0.307 -1.69 -0.36", "O5 0.766 1.317 -1.975 -1.65 -1.35", "O6 0.757 -1.321 -1.975 -1.65 -1.35", "O7 -1.523 0.006 -1.975 -1.65 -1.36", "Al8 2.291 -1.338 -1.070 +2.51 -0.50", "Al9 -2.305 -1.314 -1.070 +2.51 -0.50", "Al10 0.014 2.653 -1.070 +2.51 -0.50", "Al11 0.000 -2.739 1.111 +2.51 -0.29", "Al12 -2.372 1.369 1.111 +2.51 -0.29", "Al13 2.372 1.369 1.111 +2.51 -0.29", "O14 0.920 1.376 2.454 -1.68 -0.28", "O15 0.731 -1.485 2.454 -1.68 -0.28", "O16 -1.652 0.108 2.454 -1.68 -0.28", "Al17 0.000 0.000 -3.059 +2.52 -0.99", "Al18 0.006 -2.744 -2.751 +2.51 -0.67", "Al19 2.374 1.377 -2.751 +2.50 -0.67", "Al20 -2.380 1.367 -2.751 +2.51 -0.67", "O21 -0.725 -1.494 -4.073 -1.67 -0.62"]}, "primitive_cell_Å": ["-4.7596 0.0000 0.0000", "2.3798 -4.1219 0.0000", "-2.3798 1.3740 4.3321"], "supercell_matrix": [[-2, -3, -1], [0, 2, -1], [3, 0, -1]], "nearest_image_Å": 12.7}, "run_times": ["r²SCAN relaxation in VASP, with core levels and a triplet's single point (190 atoms): 1,240 s on 16 vCPUs (AMD EPYC).", "r²SCAN relaxation of the perfect cell in VASP, with core levels and Bader charges (190 atoms): 284 s on 16 vCPUs (AMD EPYC).", "r²SCAN single point in VASP, and its Bader charges in critic2, 2 runs (190 atoms): 171 to 226 s each on 16 vCPUs (AMD EPYC).", "r²SCAN single points without a core hole and with each, in VASP, from a semilocal warm-up, 3 runs (190 atoms): 305 to 652 s each on 16 vCPUs (AMD EPYC).", "HSE06 single point without a core hole, in VASP, from a semilocal warm-up, 2 runs (190 atoms): 818 to 979 s each on 16 vCPUs (AMD EPYC).", "HSE06 single point with a core hole, in VASP, from a semilocal warm-up, 5 runs (190 atoms): 989 to 1,390 s each on 16 vCPUs (AMD EPYC, Intel Xeon).", "PBEsol single points without a core hole and with each, in VASP, from a semilocal warm-up, 3 runs (190 atoms): 177 to 518 s each on 16 vCPUs (AMD EPYC).", "PBEsol single point without a core hole, in VASP, from a semilocal warm-up (190 atoms): 63 s on 16 vCPUs (Intel Xeon)."]}